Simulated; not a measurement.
{"formula": "Nb2SiTe4", "space_group": "P2/m", "property": "plasma frequency and Fermi velocity", "method": {"name": "r²SCAN+rVV10", "program": "The DFT code and BoltzTraP2 26.3.1", "known_error": "In our tests on 28 metals, its plasma frequencies missed the measured ones by 13% in the median and were mostly too high, most of all in the magnets Fe and FeSn, at 1.7 and 2.6 times the measured."}, "notes": ["BoltzTraP2 interpolated the bands from 4484 irreducible k-points. The sums over the Fermi surface are at 300 K, without spin–orbit coupling. The plasma frequency is Drude's, unscreened. All electrons are taken to have one mean free path λ, which isn't calculated. Correlations that make electrons heavier are left out."], "caution": "The crystal's structure or ground state is in some doubt; see the notes after the results.", "structure": {"cell": {"a": 6.962, "b": 3.544, "c": 7.65, "beta": 106.48}, "sites": [["Nb", "2m", 0.2966, 0, 0.9999], ["Si", "1b", 0, 0.5, 0], ["Te", "2m", 0.088, 0, 0.2816], ["Te", "2n", 0.4245, 0.5, 0.7569]], "relaxed_in": "r²SCAN+rVV10", "starting_structure": "a calculated one from the Alexandria database"}, "values": {"plasma_frequency_eV": 1.76, "rms_fermi_velocity_1e5_m_per_s": 3.4, "resistivity_times_mean_free_path_1e-16_ohm_m2": 62.9, "lowest_plasma_frequency_eV": 0.41, "highest_plasma_frequency_eV": 2.16, "resistivity_times_mean_free_path_along_best_axis_1e-16_ohm_m2": 37.7, "resistivity_times_mean_free_path_along_worst_axis_1e-16_ohm_m2": 617}, "ground_state": {"method": "r²SCAN+rVV10", "program": "dft", "energy_above_hull_meV_per_atom": 48, "magnetic_order": "none"}, "notes_on_the_results": {"notes": ["The plasma frequency is 2.16 eV along b, 2.12 along a and 0.41 normal to the ab plane, with a root mean square of 1.76. On their own k-mesh, these sums have 0.27 states per eV and atom at the Fermi level.", "The resistivity times λ is 37.7 × 10⁻¹⁶ Ω m² along a, 51.2 along b and 617 normal to the ab plane, with a harmonic mean of 62.9.", "The remaining notes are on the crystal's structure and ground state.", "The crystal's relaxation began in space group P-1 with 7 atoms in the primitive cell, and ended within 0.03 Å of the higher symmetry of space group P2/m.", "The crystal lies 48 meV per atom above another structure of this formula, one from the Materials Project in space group P2_1/c."]}, "run_times": {"this_property": ["r²SCAN+rVV10 single point with band energies, 8 runs (7 atoms, 270 k-points): from 16 s (bands at 320 k-points) to 78 s (bands at 2,242 k-points) on 16 vCPUs (Intel Xeon), summing to 4.5 min.", "BoltzTraP2, band interpolation and Boltzmann transport, 3 runs (7 atoms, 3 bands): from 3 s (562 irreducible k-points) to 7 s (1,522 irreducible k-points) on 4 vCPUs (AMD EPYC), summing to 14 s.", "BoltzTraP2, band interpolation and Boltzmann transport (7 atoms, 3 bands, 4,484 irreducible k-points): 42 s on 32 vCPUs (AMD EPYC).", "Together these used 96 vCPU-minutes."]}}